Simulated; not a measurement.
{"formula": "Pd6SiAs2", "space_group": "P-62m", "property": "relaxed structure and formation energy", "method": {"name": "r²SCAN", "program": "dft", "known_error": "On compounds other than oxides and halides in our tests, it missed measured formation enthalpies by 0.06 eV per atom and volumes by 1.6% on average. Its competing phases and elements may have used any of our builds. Put on one zero, their energies agreed within 0.13 meV per atom in nine of ten, but about one magnetic run in fifty ended in another state."}, "notes": ["A learned potential took the relaxation's first steps, and DFT finished it. No distortion of lower symmetry was looked for, except any that an order of spins or orbitals brings, so the crystal may be unstable against one.", "The hull is built from a list of measured and predicted phases of these elements, in the same method. Most of those were relaxed by a learned potential and then loosely by DFT, which in a few left the potential's cell as it was.", "In our tests the cohesive energies of 22 transition metals missed by 0.4 eV per atom on average, and a compound carries its elements' errors in proportion.", "The states at the Fermi level are averaged over about 0.1 eV.", "A label such as Pd1 counts that element's sites, in the structure's order.", "Our list of phases has no other structure of this formula, so none was compared."], "structure": {"cell": {"a": 6.633, "c": 3.552}, "sites": [["Pd", "3f", 0.3867, 0, 0], ["Pd", "3g", 0.7438, 0, 0.5], ["Si", "1a", 0, 0, 0], ["As", "2d", "1/3", "2/3", 0.5]], "relaxed_in": "r²SCAN", "before_relaxation": {"source": "a guess, made by putting other elements into another crystal's structure, and relaxing or resizing it with learned potentials", "space_group": "P-62m", "cell": {"a": 6.577, "c": 3.625}, "sites": [["Pd", "3f", 0.3895, 0, 0], ["Pd", "3g", 0.7454, 0, 0.5], ["Si", "1a", 0, 0, 0], ["As", "2d", "1/3", "2/3", 0.5]]}}, "values": {"formation_energy_eV_per_atom": -0.509, "energy_above_hull_meV_per_atom": 0, "cohesive_energy_eV_per_atom": 4.4, "band_gap_eV": 0.0, "states_at_fermi_level_per_eV_per_atom": 0.46, "unenhanced_sommerfeld_coefficient_mJ_per_K2_per_mol_of_atoms": 1.08, "density_g_per_cm3": 10.02, "volume_Å3_per_atom": 15.04, "magnetic_order": "none", "dimensions_of_bonding": 3, "is_polar": false, "nearest_neighbours_Å": {"Pd–Si": 2.46, "Pd–As": 2.51}, "neighbours": {"Pd1": "1 Si at 2.56 Å, 4 As at 2.72 Å and 6 Pd (4 at 2.87 and 2 at 2.96 Å)", "Pd2": "2 Si at 2.46 Å, 2 As at 2.51 Å and 8 Pd (4 at 2.87, 2 at 2.94 and 2 at 2.96 Å)", "Si": "9 Pd (6 at 2.46 and 3 at 2.56 Å) [tricapped trigonal prism]", "As": "9 Pd (3 at 2.51 and 6 at 2.72 Å)"}, "shortest_distances_of_other_pairs_Å": {"Si–Si": 3.55}, "lowest_mixture_of_other_formulas": [{"formula": "Pd4SiAs", "space_group": "Pnma", "share_of_atoms": 0.667, "formation_energy_eV_per_atom": -0.558, "structure_is_from": "Alexandria"}, {"formula": "Pd7As3", "space_group": "R-3", "share_of_atoms": 0.303, "formation_energy_eV_per_atom": -0.376, "structure_is_by_analogy": true}, {"formula": "PdAs2", "space_group": "Pa-3", "share_of_atoms": 0.03, "formation_energy_eV_per_atom": -0.345, "structure_is_from": "the Materials Project"}], "energy_above_that_mixture_meV_per_atom": -13}, "notes_on_the_results": {"notes": ["Through its 4 As, Pd1 shares edges with 8 Pd, and corners with 16 Pd (Pd–As–Pd 67 to 139°). Through its 2 As, Pd2 shares edges with 2 Pd, and corners with 12 Pd (Pd–As–Pd 67 to 139°). That count leaves out Si.", "The formation energy is relative to fcc Pd (ferromagnetic in r²SCAN, unlike the real metal; the moments lower that metal by about 10 meV per Pd atom), diamond Si and black As (not its usual form).", "The relaxed crystal is itself among the listed phases, one built by analogy with a form of Pd₆Sn₂Si.", "No lower state came from starting with parallel spins."]}, "run_times": {"relaxation_and_ground_state": ["The learned potential PET-MAD, first guess at the structure, which DFT may not use (9 atoms): 10 s on 4 vCPUs (AMD EPYC).", "r²SCAN single point, 5 runs (9 atoms): from 11 s (270 k-points, light settings) to 25 s (896 k-points) on 4 vCPUs (AMD EPYC), summing to 85 s.", "r²SCAN relaxation (9 atoms, 360 k-points, 7 steps): 31 s on 4 vCPUs (AMD EPYC).", "r²SCAN single point with band energies (9 atoms, 396 k-points, bands at 158 k-points): 35 s on 4 vCPUs (AMD EPYC).", "Together these used 11 vCPU-minutes."]}}